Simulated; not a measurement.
{"material": "amorphous Ge₂₈As₁₀Si₁₀Se₅₂", "nominal_atomic_percent": {"As": 10.0, "Ge": 28.0, "Se": 52.0, "Si": 10.0}, "how_its_cells_were_made": "A learned potential (a NEP) cooled 6 melts of about 100 atoms (starting temperature 1200 K) at 0.7 K/ps, under 0.3 GPa, and another, PET-MAD, annealed them. VASP, in r²SCAN+rVV10 without spin, then relaxed each glass's atoms and volume at 0 K. The melts were cooled under a load, which was chosen to bring six trial glasses near their measured densities. So fast a quench leaves more disorder than a real glass has, and the composition may really crystallise or unmix.", "cell": "Number 3 of 6. One cell's values scatter about the glass's.", "atoms_in_the_cell": {"As": 10, "Ge": 28, "Se": 52, "Si": 10}, "structure": {"method": "A learned potential's quench, last relaxed in r²SCAN+rVV10 by our DFT code.", "cubic_cell_side_angstrom": 14.205, "positions_angstrom": {"As": [[8.91, 2.05, 3.31], [2.74, 12.8, 6.9], [13.54, 8.17, 2.15], [10.43, 0.3, 10.11], [0.0, 3.01, 1.26], [2.39, 12.57, 13.23], [7.86, 10.4, 0.25], [12.71, 1.19, 2.25], [4.02, 13.73, 0.52], [5.02, 13.05, 7.91]], "Ge": [[5.52, 8.03, 3.91], [9.06, 2.32, 5.8], [0.82, 8.94, 8.49], [2.39, 10.12, 13.77], [10.3, 10.19, 0.08], [11.16, 8.97, 2.1], [12.56, 11.43, 9.66], [8.75, 4.04, 9.15], [7.84, 10.92, 2.77], [2.7, 5.28, 13.05], [5.72, 13.32, 12.9], [4.33, 13.83, 10.1], [8.99, 13.58, 5.35], [13.42, 9.2, 12.41], [11.16, 0.71, 0.37], [3.04, 1.86, 0.22], [10.95, 8.96, 12.15], [11.77, 3.79, 7.32], [13.74, 7.04, 5.65], [13.29, 11.77, 1.16], [9.43, 6.65, 12.41], [5.69, 1.07, 7.15], [2.31, 1.89, 8.34], [7.93, 1.72, 7.97], [2.64, 8.84, 11.49], [0.11, 9.72, 0.4], [4.38, 4.64, 2.06], [14.13, 14.2, 12.47]], "Se": [[0.93, 2.34, 13.24], [13.1, 6.52, 0.47], [0.72, 3.48, 9.14], [0.76, 4.84, 5.6], [0.12, 11.14, 11.26], [4.46, 2.85, 8.21], [2.46, 6.25, 1.24], [2.07, 0.37, 10.18], [7.67, 8.27, 11.59], [1.81, 0.79, 6.32], [13.24, 10.42, 7.65], [9.65, 7.14, 1.67], [7.88, 12.34, 12.99], [8.8, 1.2, 0.1], [4.38, 7.15, 12.54], [8.75, 13.75, 8.51], [10.21, 6.38, 9.95], [10.85, 12.32, 6.32], [10.99, 2.64, 9.51], [11.04, 4.0, 0.02], [3.52, 12.13, 4.71], [4.04, 6.14, 4.77], [0.63, 7.38, 11.72], [13.53, 6.77, 8.22], [4.96, 9.07, 6.85], [4.44, 11.83, 11.47], [8.03, 4.07, 2.32], [6.25, 12.75, 2.29], [13.32, 11.78, 3.55], [11.87, 4.83, 3.64], [10.55, 9.33, 4.36], [4.12, 9.73, 1.2], [8.49, 9.14, 7.94], [0.6, 13.54, 0.7], [11.4, 12.44, 14.01], [7.58, 7.11, 4.92], [4.63, 3.59, 13.88], [3.02, 6.26, 8.39], [2.05, 2.34, 2.39], [12.54, 13.78, 9.17], [11.54, 1.75, 5.68], [5.89, 0.94, 11.36], [10.47, 10.77, 10.56], [7.1, 11.99, 5.75], [6.03, 6.63, 1.62], [7.71, 4.52, 12.77], [9.47, 4.65, 6.74], [6.65, 6.2, 8.59], [1.52, 8.74, 5.96], [9.72, 12.7, 2.95], [12.08, 1.39, 12.54], [5.51, 1.15, 4.75]], "Si": [[6.93, 7.8, 6.95], [3.38, 7.45, 6.44], [11.24, 2.63, 3.51], [8.29, 7.55, 9.57], [11.31, 5.63, 1.54], [4.25, 7.56, 0.59], [11.16, 11.49, 4.28], [5.6, 13.08, 4.43], [8.78, 3.51, 0.2], [1.04, 5.28, 7.78]]}}, "density": {"method": "The volume that VASP's r²SCAN+rVV10 gave after the learned potential's quench.", "known_error": "It was about 4% under the measured density in 32 chalcogenide glasses and films.", "g_per_cm3": 4.15}, "thermal_conductivity": {"method": "Calculated by the harmonic theory of Allen and Feldman, in r²SCAN+rVV10 without spin, by our plane-wave PAW DFT code. That relaxed the cell's atoms again at its volume, to 0.003 eV/Å, and found its force constants by perturbation theory, at 300 eV and Γ. They were interpolated to 4×4×4 wavevectors, with the long-ranged forces of the Born charges. A mode's diffusivity sums its couplings to the others by the heat flux, and we gave that sum's delta function a Gaussian's standard deviation of 0.45 meV, which is four spacings of the lower half of the modes. The modes have Bose–Einstein statistics, and the structure is frozen at every temperature. Anharmonicity, the long free paths of sound waves, any electrons' heat and a film's interfaces are left out.", "known_error": "It usually reads low, and it failed its check on changes. For about 35 chalcogenide glasses and films at room temperature, it gave a median of about 0.75 of the measured value, and 0.6 to 1.15 for eight in ten. Most bulk selenides read about 0.7, as did Ge₂Sb₂Te₅, the best-measured film, while one laboratory's films and two Te-rich glasses mostly read high. It followed the changes among bulk Ge–Ga–Se glasses, but among like tellurides it did worse than assuming none. Other temperatures are unchecked, and many such glasses soften or crystallise below 600 K.", "at_300_k_w_per_m_k": 0.148, "along_x_y_and_z_at_300_k_w_per_m_k": [0.15, 0.153, 0.14], "by_temperature_w_per_m_k": {"100 K": 0.131, "150 K": 0.141, "200 K": 0.144, "250 K": 0.146, "300 K": 0.148, "400 K": 0.149, "500 K": 0.15, "600 K": 0.15}}, "dielectric_response": {"method": "Perturbation theory in r²SCAN+rVV10 by our DFT code, on one shifted k-point, with the ions' part from the harmonic modes at Γ. One soft mode can dominate that part in a cell.", "known_error": "These weren't checked against measurements, and defect levels in a quenched cell's gap can inflate them. In 99 chalcogenide cells the electronic constant was a median 6% above that of a method in VASP, and the static one 9%. In this cell, the program warned that the k-points may be too few for this response.", "electronic_dielectric_constant": 8.2, "static_dielectric_constant": 14.7, "mean_born_charges_e": {"As": 0.5, "Ge": 1.92, "Se": -1.58, "Si": 2.36}}, "run_times": ["r²SCAN+rVV10 relaxation, perturbation theory with a field and Allen–Feldman sums in our DFT code (100 atoms): 661 s on 16 vCPUs (AMD EPYC)."]}